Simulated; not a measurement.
{"material": "amorphous SiO₂/largely crystalline HfO₂ with an oxide layer of 50% Gd and 50% Sc, at 3.6×10¹⁴ cations/cm²", "family": "thinner and thicker dipole layers between amorphous silica and largely crystalline hafnia", "design": {"dopant": "Gd", "codopant": "Sc", "share": 50, "cations": 4}, "added_cations_1e14_per_cm2": {"Gd": 1.81, "Sc": 1.81}, "method": "Learned potentials made this structure. NEP89 quenched the two films, and PET-MAD relaxed them, and then, with every mass set to 25 u, melted the middle of the stack at 5000 K, held it at 3200 K for 4.5 ps, cooled it to 1400 K in 9 ps and then to 100 K, and relaxed it. r²SCAN in VASP at 420 eV (PAW, Γ point, dipole correction) then relaxed it for up to 12 steps, towards 0.12 eV/Å. Atoms tagged 0 stayed where the potentials put them, and those tagged 2 moved as one body. A threshold shift is the vacuum step of a blank, which is the same stack with a layer of HfO₂, less this stack's. The learned potential is poor for open 4f shells, so it melted Y in place of Gd, and only the DFT relaxation tells the two apart. There Gd is trivalent, with its 4f electrons held in the core, so their levels are left out of the gap. Our DFT code has no PAW file of Eu, Gd or Yb with 4f in the core, so VASP calculated these cells. The undoped ones are our DFT code's. The blank's layer has as many cations as this one. What HSE06 adds to the blank is taken from a blank with eight. No cell was tested for whether bonds still join the silica to the hafnia.", "check_against_measurements": "At this dose the method failed its check. With La, Al and Y, mean shifts from the blank were 0.165 V off, where predicting no shift gives 0.166, though the three came out in the measured order. From the stack with no layer, which wasn't the check's zero, they were 0.05 V off. The measured values were interpolated or scaled from other doses, and the other elements and quantities are unchecked at this one. Measured with Gd alone, in other stacks: about −0.35 V from a cap of unknown dose, though +0.11 V without the gate's silicon overlayer (Caraveo-Frescas et al., Applied Physics Letters, 2012). Measured with Sc alone, in other stacks: −0.05 V for a whole film of its oxide, with fixed charge taken out (Adachi et al., ECS Transactions 11(4), 157, 2007).", "limits": "There is no silicon channel, gate metal or fixed charge, and the layer was put at the interface by hand. The potentials have no explicit long-range electrostatics. PET-MAD's energies favour large dipoles more than r²SCAN's do, so it probably exaggerates differences between layers. The slab's free faces can set its gap. The melt's height is fixed by an assumed volume for each oxide, which the added thickness mostly repeats.", "note": "This is one small glass. Its step scatters from glass to glass by 0.6 to 1.2 V, depending on the layer, so only the mean of many is a prediction. A state's shares are of its weight inside VASP's PAW spheres, and another division would give other shares.", "zero_of_the_shifts": "The blank only adds HfO₂ to HfO₂, which should shift nothing, yet its vacuum step lies 0.21 ± 0.05 V from that of the stack with no layer, for an unknown cause. So the zero of these shifts is unsure by about that much, and those from the blank were mostly more negative than the measured ones. This layer's mean shift is negative from the blank and positive from the stack with no layer, so the calculation doesn't show which way it moves a threshold.", "threshold_shift_of_all_cells_V": {"mean": -0.132, "standard_error": 0.083, "cells": 128, "mean_from_the_stack_with_no_layer": 0.081}, "r2SCAN": {"vacuum_step_hafnia_less_silica_eV": 0.586, "slab_gap_eV": 3.616, "highest_filled_state_shares": {"O": 0.94, "Si": 0.0, "Hf": 0.06, "Gd": 0.0, "Sc": 0.0}, "lowest_empty_state_shares": {"O": 0.54, "Si": 0.41, "Hf": 0.02, "Gd": 0.01, "Sc": 0.02}, "threshold_shift_V": -1.834, "largest_force_left_eV_per_angstrom": 0.153, "dopants": {"Gd": {"effective_coordination_number": 4.94, "oxygen_bond_angstrom": 2.251, "share_of_its_oxygens_on_Si": 0.2, "share_of_its_oxygens_on_Hf": 0.8}, "Sc": {"effective_coordination_number": 3.93, "oxygen_bond_angstrom": 2.044, "share_of_its_oxygens_on_Si": 0.33, "share_of_its_oxygens_on_Hf": 0.78}}, "Si_O_Si_bridges": 45, "oxygens_on_one_Si": 6, "O_O_bonds": 0}, "structure_from_the_learned_potentials": {"cell_angstrom": [10.5, 10.5, 28.0], "elements": "O O O O O O O O O O Si O O Si O Si O Si Si Si O O Si O Si Si O O O O O O O O O Si Si Si Si O O O O Si Si Si Si O O O O O O Si O Si Si Si O Si Si O O O Si O O O O O O O Hf O O Hf O O O Hf Hf O Hf O Hf Hf Hf Hf O Hf O O Hf O O O Hf Hf Hf O O O O O O O O O O O O Hf Hf O Hf Hf O O O Hf O O Hf O O O O O Hf O O O O O O Hf O O Hf O O O O Hf O O Gd O O Gd O O Sc Sc", "tags": "0000001010011001100101110011100000010111111100110101001010111010101111111112112222111122112121221122222111122212112212111111212121221221221122221111111111", "positions_angstrom": [[5.554, 1.892, 6.403], [6.562, 4.452, 5.895], [10.26, 9.547, 7.84], [0.335, 1.472, 8.959], [4.855, 10.169, 7.767], [3.696, 0.195, 5.427], [5.769, 4.827, 12.874], [0.95, 10.071, 5.514], [2.698, 0.983, 12.218], [6.982, 8.707, 7.868], [5.445, 3.518, 6.697], [6.153, 3.457, 15.251], [5.104, 2.267, 11.046], [2.313, 3.588, 6.331], [0.058, 5.784, 8.106], [3.636, 6.705, 9.673], [4.045, 6.634, 13.936], [0.138, 5.9, 6.491], [1.889, 1.726, 8.563], [4.319, 7.621, 12.686], [4.656, 7.613, 8.672], [2.043, 6.959, 9.336], [5.919, 3.378, 13.678], [7.445, 3.517, 10.11], [2.177, 0.62, 5.887], [10.296, 10.442, 9.169], [7.351, 1.033, 11.028], [0.368, 2.163, 12.052], [7.09, 2.778, 12.73], [8.821, 9.131, 5.81], [3.919, 3.954, 6.239], [5.776, 3.847, 8.287], [0.394, 7.495, 6.142], [2.238, 0.575, 7.495], [6.264, 9.827, 5.627], [7.588, 10.044, 10.585], [7.304, 8.705, 6.255], [3.794, 2.235, 12.057], [0.771, 5.937, 9.556], [10.202, 5.194, 13.409], [8.747, 10.245, 9.5], [6.349, 5.76, 10.279], [3.841, 7.077, 11.221], [2.749, 3.893, 10.216], [7.601, 5.665, 6.337], [6.919, 4.729, 9.091], [9.383, 9.212, 12.958], [3.426, 3.952, 16.804], [7.612, 5.646, 7.96], [3.727, 5.047, 9.562], [9.173, 5.46, 5.89], [9.932, 7.702, 12.967], [2.057, 3.175, 7.878], [10.387, 9.056, 6.298], [0.799, 10.233, 10.502], [5.102, 0.3, 6.283], [6.536, 5.915, 11.904], [5.566, 8.991, 8.633], [1.263, 4.482, 10.068], [1.051, 0.729, 11.834], [6.734, 2.468, 11.169], [7.103, 7.134, 5.8], [6.014, 7.341, 12.562], [1.957, 2.213, 5.464], [9.682, 6.257, 12.288], [1.336, 4.87, 5.981], [6.158, 9.419, 10.092], [8.108, 5.908, 12.184], [3.061, 3.675, 11.805], [10.264, 6.363, 10.761], [2.785, 2.23, 9.846], [8.264, 9.216, 11.787], [5.093, 2.777, 17.044], [1.387, 9.698, 18.533], [8.314, 7.139, 15.564], [1.407, 7.244, 21.041], [8.804, 9.738, 14.347], [8.572, 9.732, 18.826], [8.407, 5.878, 22.517], [10.157, 4.579, 22.146], [4.909, 1.995, 21.044], [4.909, 5.875, 22.513], [10.042, 5.948, 15.644], [8.975, 4.529, 16.627], [1.754, 2.698, 16.636], [8.63, 8.222, 17.371], [6.655, 9.828, 22.143], [6.66, 4.582, 22.144], [2.963, 7.105, 17.147], [6.736, 0.155, 18.486], [6.656, 8.355, 20.751], [10.261, 1.74, 16.898], [1.406, 1.993, 21.045], [1.017, 4.329, 15.613], [1.406, 8.684, 22.566], [8.405, 0.626, 22.52], [4.745, 8.204, 17.34], [10.224, 0.431, 18.498], [10.155, 9.829, 22.144], [3.158, 3.104, 20.759], [10.157, 3.105, 20.758], [8.404, 8.684, 22.563], [4.91, 3.435, 22.57], [3.918, 9.126, 12.92], [3.26, 9.529, 16.854], [8.146, 6.896, 18.795], [5.071, 6.969, 18.96], [4.904, 0.626, 22.516], [10.157, 8.355, 20.754], [3.157, 8.356, 20.754], [1.21, 7.009, 15.179], [8.406, 7.243, 21.038], [1.443, 8.415, 16.707], [1.352, 1.862, 14.796], [4.906, 7.243, 21.039], [3.158, 4.579, 22.146], [1.586, 1.846, 18.666], [1.408, 5.874, 22.514], [6.756, 8.943, 17.29], [6.561, 5.78, 18.414], [1.471, 9.734, 15.138], [3.434, 1.45, 16.584], [10.29, 0.413, 15.118], [4.543, 2.392, 13.531], [8.408, 3.436, 22.57], [8.442, 1.796, 18.727], [10.154, 5.826, 20.558], [6.636, 1.337, 16.817], [8.407, 1.992, 21.046], [4.834, 1.818, 18.84], [1.406, 3.433, 22.573], [3.149, 0.577, 20.559], [6.582, 3.859, 17.875], [3.157, 5.828, 20.559], [10.153, 0.577, 20.56], [3.18, 0.357, 18.441], [4.906, 8.683, 22.567], [6.654, 0.577, 20.559], [8.311, 2.719, 16.76], [4.884, 9.745, 18.759], [1.404, 0.624, 22.518], [6.659, 5.827, 20.556], [6.66, 3.106, 20.756], [3.155, 9.83, 22.144], [0.195, 10.271, 12.904], [9.997, 9.691, 16.758], [3.544, 10.273, 14.712], [10.388, 7.107, 17.305], [9.131, 2.211, 14.79], [2.926, 5.728, 15.529], [5.749, 6.403, 16.572], [5.163, 8.761, 15.32], [6.316, 7.296, 14.895], [0.085, 3.169, 13.779]]}, "structure_after_r2SCAN": {"cell_angstrom": [10.5, 10.5, 28.0], "elements": "O O O O O O O O O O Si O O Si O Si O Si Si Si O O Si O Si Si O O O O O O O O O Si Si Si Si O O O O Si Si Si Si O O O O O O Si O Si Si Si O Si Si O O O Si O O O O O O O Hf O O Hf O O O Hf Hf O Hf O Hf Hf Hf Hf O Hf O O Hf O O O Hf Hf Hf O O O O O O O O O O O O Hf Hf O Hf Hf O O O Hf O O Hf O O O O O Hf O O O O O O Hf O O Hf O O O O Hf O O Gd O O Gd O O Sc Sc", "tags": "0000001010011001100101110011100000010111111100110101001010111010101111111112112222111122112121221122222111122212112212111111212121221221221122221111111111", "positions_angstrom": [[5.554, 1.892, 6.403], [6.562, 4.452, 5.895], [10.26, 9.547, 7.84], [0.335, 1.472, 8.959], [4.855, 10.169, 7.767], [3.696, 0.195, 5.427], [5.775, 4.766, 12.668], [0.95, 10.071, 5.514], [2.758, 0.926, 12.111], [6.982, 8.707, 7.868], [5.445, 3.518, 6.697], [6.088, 3.573, 15.102], [5.131, 2.264, 10.955], [2.313, 3.588, 6.331], [0.058, 5.784, 8.106], [3.66, 6.71, 9.679], [4.273, 6.752, 13.866], [0.138, 5.9, 6.491], [1.889, 1.726, 8.563], [4.512, 7.709, 12.603], [4.656, 7.613, 8.672], [2.069, 6.949, 9.323], [5.921, 3.369, 13.55], [7.489, 3.562, 10.094], [2.177, 0.62, 5.887], [10.296, 10.442, 9.169], [7.397, 1.091, 10.744], [0.471, 2.156, 11.975], [7.109, 2.691, 12.671], [8.821, 9.131, 5.81], [3.919, 3.954, 6.239], [5.776, 3.847, 8.287], [0.394, 7.495, 6.142], [2.238, 0.575, 7.495], [6.264, 9.827, 5.627], [7.576, 10.032, 10.612], [7.304, 8.705, 6.255], [3.821, 2.185, 11.963], [0.791, 5.943, 9.545], [10.35, 5.256, 13.366], [8.818, 10.038, 9.596], [6.384, 5.806, 10.218], [3.904, 7.105, 11.206], [2.766, 3.9, 10.211], [7.601, 5.665, 6.337], [6.919, 4.729, 9.091], [9.399, 9.275, 12.992], [3.66, 3.972, 16.823], [7.612, 5.646, 7.96], [3.756, 5.048, 9.577], [9.173, 5.46, 5.89], [9.894, 7.752, 12.878], [2.057, 3.175, 7.878], [10.387, 9.056, 6.298], [0.883, 10.22, 10.43], [5.102, 0.3, 6.283], [6.613, 5.895, 11.833], [5.566, 8.991, 8.633], [1.281, 4.484, 10.051], [1.115, 0.707, 11.767], [6.759, 2.471, 11.093], [7.103, 7.134, 5.8], [6.184, 7.352, 12.446], [1.957, 2.213, 5.464], [9.729, 6.269, 12.264], [1.336, 4.87, 5.981], [6.16, 9.397, 10.096], [8.179, 5.813, 12.156], [3.082, 3.642, 11.79], [10.296, 6.391, 10.735], [2.815, 2.235, 9.819], [8.149, 9.378, 11.962], [5.363, 2.848, 16.951], [1.717, 9.727, 18.396], [8.634, 7.153, 15.45], [1.75, 7.272, 20.866], [8.97, 9.783, 14.435], [8.873, 9.794, 18.654], [8.75, 5.907, 22.342], [10.5, 4.608, 21.97], [5.252, 2.023, 20.869], [5.252, 5.904, 22.338], [10.333, 5.971, 15.578], [9.274, 4.564, 16.563], [2.047, 2.72, 16.543], [8.942, 8.294, 17.215], [6.998, 9.856, 21.968], [7.003, 4.611, 21.969], [3.273, 7.169, 17.0], [7.036, 0.207, 18.321], [6.998, 8.384, 20.576], [10.578, 1.751, 16.787], [1.749, 2.022, 20.87], [1.289, 4.34, 15.505], [1.749, 8.712, 22.391], [8.748, 0.654, 22.345], [5.052, 8.263, 17.182], [10.56, 0.432, 18.367], [10.498, 9.858, 21.969], [3.501, 3.133, 20.584], [10.5, 3.134, 20.582], [8.747, 8.713, 22.388], [5.253, 3.464, 22.395], [4.206, 9.245, 12.749], [3.544, 9.573, 16.705], [8.459, 6.972, 18.62], [5.413, 7.037, 18.79], [5.246, 0.654, 22.34], [10.5, 8.383, 20.579], [3.5, 8.385, 20.578], [1.493, 7.026, 15.053], [8.749, 7.272, 20.863], [1.747, 8.449, 16.536], [1.62, 1.892, 14.682], [5.249, 7.272, 20.864], [3.501, 4.608, 21.971], [1.901, 1.86, 18.53], [1.751, 5.903, 22.339], [7.073, 9.019, 17.096], [6.891, 5.847, 18.262], [1.735, 9.776, 14.972], [3.726, 1.505, 16.466], [10.562, 0.451, 15.034], [4.588, 2.32, 13.427], [8.751, 3.465, 22.395], [8.774, 1.844, 18.606], [10.497, 5.855, 20.383], [6.958, 1.445, 16.674], [8.75, 2.021, 20.87], [5.18, 1.823, 18.696], [1.749, 3.461, 22.398], [3.492, 0.606, 20.384], [6.878, 3.927, 17.708], [3.5, 5.857, 20.384], [10.496, 0.605, 20.385], [3.493, 0.377, 18.3], [5.249, 8.712, 22.392], [6.997, 0.606, 20.384], [8.638, 2.749, 16.723], [5.206, 9.787, 18.578], [1.747, 0.653, 22.343], [7.002, 5.856, 20.381], [7.003, 3.134, 20.581], [3.498, 9.859, 21.969], [0.241, 10.275, 12.834], [10.353, 9.715, 16.645], [3.825, 10.394, 14.583], [10.696, 7.17, 17.174], [9.393, 2.253, 14.721], [3.242, 5.713, 15.439], [6.062, 6.486, 16.419], [5.446, 8.863, 15.172], [6.648, 7.426, 14.782], [0.334, 3.221, 13.718]]}, "run_times": ["melt and quench of 2 cells with the learned potential PET-MAD, 64 runs (154 atoms): 2,725 to 5,747 s each on 4 vCPUs (AMD EPYC, Intel Xeon).", "r²SCAN relaxation in VASP, 128 runs (154 atoms): 889 to 4,118 s each on 16 vCPUs (AMD EPYC, Intel Xeon).", "HSE06 single point in VASP, 4 runs (154 atoms): 1,072 to 1,148 s each on 16 vCPUs (AMD EPYC, Intel Xeon)."]}